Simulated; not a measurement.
{"material": "Cu on BP(110)", "family": "semiconductors under one contact", "design": {"semiconductor": "BP", "face": "(110)", "contact": "Cu"}, "name": "Cu on BP(110)", "semiconductor": "BP", "semiconductor_face": "(110)", "contact": "Cu", "contact_structure": "fcc", "contact_space_group": "Fm-3m", "spin": "none, so any magnetic order is left out", "terminating_element": null, "segregated_element": null, "method": "Periodic cells of alternating semiconductor and contact, each with two interfaces and its own orientation of the contact, which takes the strain. The learned potential PET-MAD chose each cell's endings and arrangement. Our DFT code then relaxed all but the semiconductor's middle in r²SCAN (PAW, 480 eV). A barrier joins r²SCAN's Fermi level to the bulk's HSE06 band edges through the electrostatic potential in that middle, with spin–orbit coupling in the valence edge. It and the interface energy are means of the cell's two interfaces. The interface energy is against the bulk semiconductor and the strained contact, whose strain energy is the learned potential's, at the chemical potentials given, which are in the middle of any range that is left free, and against the pure element for any added atoms. That with no reservoir has each cell at the potentials that favour it least, of those that the two crystals allow. A relaxation has settled once its forces are under 0.12 eV/Å and the next step promises under 0.03 eV, or once they are under 0.35 eV/Å and two steps have gained under 0.03 eV.", "check_against_measurements": {"summary": "The calculated electron barriers were compared with 84 published values, for cleanly laid metals and a few silicides on 16 semiconductors, and their difference between two semiconductors under one contact was 0.42 eV off (root mean square), or 0.38 eV without two partly finished cases. Diamond, SiC, GaN and ZnO were then set aside, as their barriers had been 0.6 to 1.2 eV off in separate checks of changing the contact, and on the other eleven it was 0.30 eV off, against 0.58 eV for predicting none, with barriers that were 0.16 eV too low on average, and nearly 0.4 eV on ZnS, ZnTe and CdTe. The difference between two contacts on one III–V crystal was worse than predicting none, and so was that between two nitrides or other such compounds on Si or Ge. On Ge, counting a later comparison, six of the seven contacts that were calculated under 0.35 eV measure 0.49 to 0.60. The ordered alloys, InAs, GaSb, AlSb, AlP, BP, BAs, BeTe, CdSe, the polar faces of CdS, compound contacts on any of these but Si and Ge, hole barriers, interface energies and the effect of changing the face are unchecked.", "properties": {"electron barrier": {"bar": "missed, with an error in a change of 0.42 eV, against a bar of 0.40 and 1.50 for predicting no change, once two partly finished cases are counted", "least_change_taken_as_resolved": "0.45 eV"}}, "failed": {"a barrier's change between two contacts on one III–V crystal": "an error in a change of 0.22 eV, against a bar of 0.40 and 0.17 for predicting no change", "a barrier's change between two nitrides or other such compounds on Si or Ge": "an error in a change of 0.36 eV, against a bar of 0.40 and 0.26 for predicting no change"}}, "notes": ["every interface is clean and at 0 K; the search lets the outer 3 to 4 Å of each crystal mix, which for a reactive metal can take up most or all of the contact, as that may be only 11 Å thick", "the search is short and can miss the lowest arrangement, and the barriers have no image lowering or band bending", "the k-mesh is shifted to leave out the zone's centre, so states at a band's very edge aren't sampled; a negative barrier means that the Fermi level lies in the band, and its size is rough", "VASP supplied the band edges' small steps from the k-mesh to the true extrema, and the spin–orbit shift"], "electron_barrier_eV": 1.26, "hole_barrier_eV": 0.68, "hse06_band_gap_eV": 1.95, "interface_energy_J_per_m2": 1.85, "interface_energy_with_no_reservoir_J_per_m2": 1.85, "values_are": "means over the cells", "cells_without_a_result": 0, "barrier_standard_error_eV": 0.07, "barrier_standard_error_is": "from the 0.14 eV by which such a contact's cells usually scatter", "chemical_potentials_against_the_elements_eV": {"B": -0.48, "P": -0.48, "Cu": 0.0}, "cells": [{"contact_face": "(100)", "contact_strains_percent": [3.5, -2.5], "area_angstrom2": 58.1, "formula": "B48Cu72P48", "electron_barrier_eV": 1.24, "hole_barrier_eV": 0.7, "interface_energy_J_per_m2": 1.91, "k_mesh": [6, 4, 1], "largest_force_eV_per_angstrom": 0.026, "relaxation_settled": true, "thickest_mixed_layer_angstrom": 0.0, "contact_atoms": 72, "contact_atoms_over_3.6_angstrom_from_the_semiconductors": 54, "structure_from_the_learned_potential": {"lattice_angstrom": [[3.205, 4.532, 0.0], [-9.614, 4.532, 0.0], [4.788, -2.261, 33.873]], "species": ["Cu", "Cu", "Cu", "Cu", "Cu", "Cu", "Cu", "Cu", "Cu", "Cu", "Cu", "Cu", "Cu", "Cu", "Cu", "Cu", "Cu", "Cu", "P", "B", "P", "B", "B", "P", "B", "P", "P", "P", "P", "P", "B", "B", "B", "B", "B", "P", "B", "P", "B", "P", "B", "P", "B", "P", "B", "P", "B", "P", "B", "P", "B", "P", "B", "P", "B", "P", "B", "P", "B", "P", "B", "P", "B", "P", "B", "P", "B", "P", "B", "P", "B", "P", "B", "P", "B", "P", "B", "P", "B", "P", "B", "P", "B", "P", "B", "P", "B", "P", "B", "P", "B", "P", "B", "P", "B", "P", "B", "P", "B", "B", "B", "B", "P", "P", "P", "P", "P", "B", "P", "B", "B", "P", "B", "P", "Cu", "Cu", "Cu", "Cu", "Cu", "Cu", "Cu", "Cu", "Cu", "Cu", "Cu", "Cu", "Cu", "Cu", "Cu", "Cu", "Cu", "Cu", "Cu", "Cu", "Cu", "Cu", "Cu", "Cu", "Cu", "Cu", "Cu", "Cu", "Cu", "Cu", "Cu", "Cu", "Cu", "Cu", "Cu", "Cu", "Cu", "Cu", "Cu", "Cu", "Cu", "Cu", "Cu", "Cu", "Cu", "Cu", "Cu", "Cu", "Cu", "Cu", "Cu", "Cu", "Cu", "Cu"], "cartesian_positions_angstrom": [[-0.998, 3.721, -12.504], [-8.473, 5.223, -12.496], [-5.668, 7.199, -12.49], [-1.396, 1.175, -12.493], [1.44, 3.176, -12.493], [-3.177, 6.704, -12.453], [-0.719, 6.195, -12.45], [-5.994, 4.701, -12.451], [-3.489, 4.221, -12.44], [2.865, 4.251, -10.804], [-2.354, 2.654, -10.791], [-7.483, 3.711, -10.707], [-4.924, 3.187, -10.676], [0.356, 4.747, -10.648], [0.068, 2.097, -10.626], [-7.098, 6.202, -10.623], [-4.615, 5.71, -10.617], [-2.118, 5.256, -10.464], [-3.21, 3.413, -8.818], [-4.814, 6.8, -8.796], [-6.415, 7.89, -8.802], [-1.619, 6.786, -8.777], [-1.568, 2.353, -8.778], [0.03, 3.465, -8.787], [1.58, 2.295, -8.758], [-6.414, 3.353, -8.746], [-1.583, 1.143, -7.258], [-8.02, 5.644, -7.24], [-4.808, 5.658, -7.238], [-1.59, 5.658, -7.226], [-0.004, 0.002, -7.207], [-6.408, 4.55, -7.201], [-3.203, 4.556, -7.199], [0.02, 4.573, -7.17], [-4.807, 6.798, -5.615], [-6.41, 3.403, -5.61], [-4.806, 2.271, -5.61], [-3.2, 3.4, -5.615], [-8.012, 6.79, -5.615], [-6.412, 7.929, -5.614], [-1.592, 2.271, -5.62], [0.009, 3.404, -5.605], [-6.409, 4.532, -4.006], [-4.807, 5.665, -4.006], [-3.205, 4.532, -4.006], [-1.602, 5.665, -4.006], [-9.614, 4.532, -4.006], [-8.012, 5.665, -4.006], [0.0, 4.532, -4.006], [-1.602, 1.133, -4.006], [-4.807, 6.798, -2.403], [-6.409, 3.399, -2.403], [-4.807, 2.266, -2.403], [-3.205, 3.399, -2.403], [-8.012, 6.798, -2.403], [-6.409, 7.931, -2.403], [-1.602, 2.266, -2.403], [0.0, 3.399, -2.403], [-6.409, 4.532, -0.801], [-4.807, 5.665, -0.801], [-3.205, 4.532, -0.801], [-1.602, 5.665, -0.801], [-6.409, 9.064, -0.801], [-8.012, 5.665, -0.801], [0.0, 4.532, -0.801], [-1.602, 1.133, -0.801], [-4.807, 6.798, 0.801], [-6.409, 3.399, 0.801], [-4.807, 2.266, 0.801], [-3.205, 3.399, 0.801], [-8.012, 6.798, 0.801], [-6.409, 7.931, 0.801], [-1.602, 2.266, 0.801], [0.0, 3.399, 0.801], [-6.409, 4.532, 2.403], [-4.807, 5.665, 2.403], [-3.205, 4.532, 2.403], [-1.602, 5.665, 2.403], [-9.614, 4.532, 2.403], [-8.012, 5.665, 2.403], [0.0, 4.532, 2.403], [-1.602, 1.133, 2.403], [-4.807, 6.798, 4.006], [-6.409, 3.399, 4.006], [-4.807, 2.266, 4.006], [-3.205, 3.399, 4.006], [-8.012, 6.798, 4.006], [-6.409, 7.931, 4.006], [-1.602, 2.266, 4.006], [0.0, 3.399, 4.006], [-6.414, 4.53, 5.615], [-4.812, 5.666, 5.61], [-3.209, 4.535, 5.611], [-1.603, 5.663, 5.614], [-9.619, 4.522, 5.616], [-8.02, 5.66, 5.614], [0.005, 4.534, 5.621], [-1.598, 1.136, 5.604], [-1.593, 2.304, 7.169], [-4.815, 2.286, 7.198], [-4.816, 6.812, 7.201], [1.589, 2.265, 7.207], [-3.203, 3.388, 7.226], [-6.421, 3.388, 7.238], [-6.428, 7.907, 7.24], [0.009, 3.405, 7.257], [-4.823, 5.611, 8.746], [-0.034, 0.026, 8.758], [-1.584, 1.194, 8.787], [0.025, 4.615, 8.777], [-3.231, 4.516, 8.776], [-8.029, 5.619, 8.803], [-6.429, 4.53, 8.793], [-1.619, 5.672, 8.816], [-3.734, 2.987, 10.466], [-6.232, 3.442, 10.617], [-5.509, 8.467, 10.627], [1.656, 4.36, 10.629], [-1.261, 2.476, 10.65], [-3.335, 5.452, 10.674], [-5.898, 5.975, 10.705], [-0.768, 4.915, 10.79], [1.246, 1.982, 10.806], [-1.901, 6.485, 12.438], [-4.406, 6.966, 12.449], [-2.336, 3.929, 12.45], [-4.794, 4.438, 12.451], [-0.18, 0.91, 12.494], [0.191, 3.44, 12.495], [-7.286, 4.933, 12.491], [-6.886, 7.488, 12.496], [-2.617, 1.454, 12.503], [1.621, 4.448, 14.281], [1.269, 1.934, 14.252], [-5.485, 8.475, 14.279], [-0.88, 4.958, 14.245], [-1.224, 2.448, 14.275], [-3.358, 5.459, 14.24], [-3.721, 2.945, 14.267], [-5.844, 5.959, 14.253], [-6.201, 3.437, 14.253], [0.198, 3.447, 16.05], [-0.152, 0.93, 16.044], [-6.923, 7.469, 16.047], [-2.292, 3.954, 16.047], [-2.653, 1.431, 16.042], [-4.781, 4.454, 16.042], [-1.94, 6.464, 16.042], [-7.27, 4.958, 16.042], [-4.427, 6.966, 16.044], [-1.223, 2.435, 17.829], [1.628, 4.456, 17.831], [1.264, 1.933, 17.831], [-3.719, 2.938, 17.826], [-0.862, 4.959, 17.831], [-6.211, 3.448, 17.823], [-3.357, 5.463, 17.829], [-5.497, 8.487, 17.826], [-5.858, 5.964, 17.831], [-2.643, 1.43, 19.619], [0.207, 3.441, 19.619], [-0.155, 0.931, 19.632], [-1.937, 6.47, 19.62], [-2.282, 3.946, 19.594], [-4.43, 6.984, 19.597], [-4.79, 4.451, 19.592], [-6.927, 7.481, 19.605], [-7.29, 4.962, 19.627]]}, "structure_relaxed_in_r2scan": {"lattice_angstrom": [[3.205, 4.532, 0.0], [-9.614, 4.532, 0.0], [4.79, -2.267, 33.969]], "species": ["Cu", "Cu", "Cu", "Cu", "Cu", "Cu", "Cu", "Cu", "Cu", "Cu", "Cu", "Cu", "Cu", "Cu", "Cu", "Cu", "Cu", "Cu", "P", "B", "P", "B", "B", "P", "B", "P", "P", "P", "P", "P", "B", "B", "B", "B", "B", "P", "B", "P", "B", "P", "B", "P", "B", "P", "B", "P", "B", "P", "B", "P", "B", "P", "B", "P", "B", "P", "B", "P", "B", "P", "B", "P", "B", "P", "B", "P", "B", "P", "B", "P", "B", "P", "B", "P", "B", "P", "B", "P", "B", "P", "B", "P", "B", "P", "B", "P", "B", "P", "B", "P", "B", "P", "B", "P", "B", "P", "B", "P", "B", "B", "B", "B", "P", "P", "P", "P", "P", "B", "P", "B", "B", "P", "B", "P", "Cu", "Cu", "Cu", "Cu", "Cu", "Cu", "Cu", "Cu", "Cu", "Cu", "Cu", "Cu", "Cu", "Cu", "Cu", "Cu", "Cu", "Cu", "Cu", "Cu", "Cu", "Cu", "Cu", "Cu", "Cu", "Cu", "Cu", "Cu", "Cu", "Cu", "Cu", "Cu", "Cu", "Cu", "Cu", "Cu", "Cu", "Cu", "Cu", "Cu", "Cu", "Cu", "Cu", "Cu", "Cu", "Cu", "Cu", "Cu", "Cu", "Cu", "Cu", "Cu", "Cu", "Cu"], "cartesian_positions_angstrom": [[-1.003, 3.712, -12.517], [-8.474, 5.228, -12.516], [-5.66, 7.212, -12.493], [-1.404, 1.176, -12.491], [1.451, 3.185, -12.508], [-3.18, 6.71, -12.474], [-0.731, 6.191, -12.459], [-5.98, 4.704, -12.49], [-3.49, 4.215, -12.465], [2.885, 4.267, -10.784], [-2.372, 2.641, -10.776], [-7.448, 3.737, -10.719], [-4.92, 3.192, -10.681], [0.346, 4.736, -10.643], [0.06, 2.114, -10.646], [-7.117, 6.212, -10.63], [-4.631, 5.721, -10.621], [-2.133, 5.241, -10.45], [-3.21, 3.422, -8.787], [-4.826, 6.805, -8.783], [-6.424, 7.898, -8.778], [-1.615, 6.79, -8.769], [-1.582, 2.36, -8.746], [0.019, 3.46, -8.766], [1.576, 2.304, -8.744], [-6.422, 3.35, -8.734], [-1.592, 1.14, -7.236], [-8.025, 5.645, -7.228], [-4.815, 5.65, -7.224], [-1.598, 5.656, -7.21], [-0.007, 0.01, -7.187], [-6.412, 4.548, -7.194], [-3.205, 4.56, -7.183], [0.012, 4.574, -7.151], [-4.812, 6.797, -5.616], [-6.413, 3.398, -5.61], [-4.809, 2.272, -5.609], [-3.203, 3.398, -5.61], [-8.014, 6.794, -5.612], [-6.413, 7.928, -5.61], [-1.597, 2.274, -5.614], [0.008, 3.401, -5.601], [-6.409, 4.532, -4.006], [-4.807, 5.665, -4.006], [-3.205, 4.532, -4.006], [-1.602, 5.665, -4.006], [-9.614, 4.532, -4.006], [-8.012, 5.665, -4.006], [0.0, 4.532, -4.006], [-1.602, 1.133, -4.006], [-4.807, 6.798, -2.403], [-6.409, 3.399, -2.403], [-4.807, 2.266, -2.403], [-3.205, 3.399, -2.403], [-8.012, 6.798, -2.403], [-6.409, 7.931, -2.403], [-1.602, 2.266, -2.403], [0.0, 3.399, -2.403], [-6.409, 4.532, -0.801], [-4.807, 5.665, -0.801], [-3.205, 4.532, -0.801], [-1.602, 5.665, -0.801], [-6.409, 9.064, -0.801], [-8.012, 5.665, -0.801], [0.0, 4.532, -0.801], [-1.602, 1.133, -0.801], [-4.807, 6.798, 0.801], [-6.409, 3.399, 0.801], [-4.807, 2.266, 0.801], [-3.205, 3.399, 0.801], [-8.012, 6.798, 0.801], [-6.409, 7.931, 0.801], [-1.602, 2.266, 0.801], [0.0, 3.399, 0.801], [-6.409, 4.532, 2.403], [-4.807, 5.665, 2.403], [-3.205, 4.532, 2.403], [-1.602, 5.665, 2.403], [-9.614, 4.532, 2.403], [-8.012, 5.665, 2.403], [0.0, 4.532, 2.403], [-1.602, 1.133, 2.403], [-4.807, 6.798, 4.006], [-6.409, 3.399, 4.006], [-4.807, 2.266, 4.006], [-3.205, 3.399, 4.006], [-8.012, 6.798, 4.006], [-6.409, 7.931, 4.006], [-1.602, 2.266, 4.006], [0.0, 3.399, 4.006], [-6.414, 4.532, 5.613], [-4.81, 5.665, 5.608], [-3.208, 4.538, 5.607], [-1.602, 5.664, 5.607], [-9.617, 4.528, 5.611], [-8.017, 5.661, 5.608], [0.003, 4.54, 5.612], [-1.596, 1.134, 5.598], [-1.591, 2.308, 7.145], [-4.809, 2.294, 7.177], [-4.812, 6.816, 7.19], [1.593, 2.275, 7.182], [-3.201, 3.389, 7.205], [-6.419, 3.384, 7.219], [-6.425, 7.911, 7.224], [0.009, 3.406, 7.232], [-4.822, 5.615, 8.725], [-0.03, 0.038, 8.738], [-1.586, 1.194, 8.757], [0.018, 4.625, 8.741], [-3.22, 4.524, 8.761], [-8.029, 5.631, 8.77], [-6.43, 4.54, 8.776], [-1.61, 5.689, 8.778], [-3.747, 2.971, 10.436], [-6.245, 3.45, 10.606], [-5.528, 8.473, 10.618], [1.647, 4.376, 10.631], [-1.268, 2.469, 10.63], [-3.331, 5.456, 10.668], [-5.864, 5.998, 10.7], [-0.784, 4.905, 10.764], [1.268, 1.998, 10.771], [-1.902, 6.48, 12.444], [-4.394, 6.967, 12.467], [-2.348, 3.923, 12.438], [-4.797, 4.441, 12.451], [-0.167, 0.916, 12.486], [0.184, 3.44, 12.472], [-7.278, 4.943, 12.471], [-6.886, 7.492, 12.495], [-2.62, 1.445, 12.496], [1.624, 4.446, 14.278], [1.269, 1.937, 14.257], [-5.477, 8.474, 14.28], [-0.879, 4.954, 14.257], [-1.225, 2.45, 14.274], [-3.358, 5.453, 14.258], [-3.718, 2.944, 14.276], [-5.848, 5.959, 14.266], [-6.193, 3.439, 14.271], [0.2, 3.444, 16.068], [-0.147, 0.928, 16.054], [-6.92, 7.468, 16.066], [-2.292, 3.952, 16.076], [-2.649, 1.43, 16.055], [-4.783, 4.457, 16.076], [-1.938, 6.464, 16.066], [-7.27, 4.958, 16.069], [-4.422, 6.963, 16.068], [-1.218, 2.432, 17.865], [1.626, 4.457, 17.856], [1.267, 1.932, 17.867], [-3.716, 2.937, 17.867], [-0.861, 4.958, 17.864], [-6.209, 3.444, 17.865], [-3.352, 5.46, 17.88], [-5.497, 8.484, 17.857], [-5.854, 5.962, 17.878], [-2.645, 1.429, 19.671], [0.215, 3.441, 19.666], [-0.155, 0.922, 19.678], [-1.937, 6.471, 19.68], [-2.274, 3.944, 19.658], [-4.431, 6.983, 19.664], [-4.786, 4.447, 19.66], [-6.924, 7.477, 19.662], [-7.289, 4.954, 19.68]]}}, {"contact_face": "(100)", "contact_strains_percent": [3.5, -2.5], "area_angstrom2": 58.1, "formula": "B48Cu72P48", "electron_barrier_eV": 1.29, "hole_barrier_eV": 0.66, "interface_energy_J_per_m2": 1.91, "k_mesh": [4, 4, 1], "largest_force_eV_per_angstrom": 0.026, "relaxation_settled": true, "thickest_mixed_layer_angstrom": 0.0, "contact_atoms": 72, "contact_atoms_over_3.6_angstrom_from_the_semiconductors": 54, "structure_from_the_learned_potential": {"lattice_angstrom": [[6.409, 4.532, 0.0], [-6.409, 4.532, 0.0], [-0.205, -2.492, 33.918]], "species": ["Cu", "Cu", "Cu", "Cu", "Cu", "Cu", "Cu", "Cu", "Cu", "Cu", "Cu", "Cu", "Cu", "Cu", "Cu", "Cu", "Cu", "Cu", "P", "B", "P", "P", "B", "P", "B", "B", "P", "P", "P", "P", "B", "B", "B", "B", "B", "P", "B", "P", "B", "P", "B", "P", "B", "P", "B", "P", "B", "P", "B", "P", "B", "P", "B", "P", "B", "P", "B", "P", "B", "P", "B", "P", "B", "P", "B", "P", "B", "P", "B", "P", "B", "P", "B", "P", "B", "P", "B", "P", "B", "P", "B", "P", "B", "P", "B", "P", "B", "P", "B", "P", "B", "P", "B", "P", "B", "P", "B", "P", "B", "B", "B", "B", "P", "P", "P", "P", "B", "B", "P", "B", "P", "P", "B", "P", "Cu", "Cu", "Cu", "Cu", "Cu", "Cu", "Cu", "Cu", "Cu", "Cu", "Cu", "Cu", "Cu", "Cu", "Cu", "Cu", "Cu", "Cu", "Cu", "Cu", "Cu", "Cu", "Cu", "Cu", "Cu", "Cu", "Cu", "Cu", "Cu", "Cu", "Cu", "Cu", "Cu", "Cu", "Cu", "Cu", "Cu", "Cu", "Cu", "Cu", "Cu", "Cu", "Cu", "Cu", "Cu", "Cu", "Cu", "Cu", "Cu", "Cu", "Cu", "Cu", "Cu", "Cu"], "cartesian_positions_angstrom": [[1.225, 4.146, -12.552], [0.468, 7.667, -12.531], [-2.373, 3.658, -12.533], [2.622, 6.154, -12.535], [4.77, 4.642, -12.524], [-0.201, 2.101, -12.524], [3.346, 2.604, -12.514], [-0.955, 5.657, -12.513], [-4.501, 5.15, -12.482], [-0.544, 3.937, -10.844], [-4.191, 3.367, -10.805], [-1.328, 7.358, -10.763], [2.993, 4.468, -10.763], [1.583, 2.363, -10.745], [-1.957, 1.88, -10.753], [0.086, 0.386, -10.632], [0.903, 5.868, -10.641], [-2.678, 5.321, -10.464], [-0.004, 7.958, -8.853], [1.607, 6.882, -8.824], [-3.154, 3.447, -8.813], [3.187, 3.379, -8.814], [-1.633, 6.818, -8.761], [0.013, 3.372, -8.769], [-1.59, 2.317, -8.736], [1.598, 2.305, -8.667], [1.618, 5.688, -7.274], [4.802, 5.652, -7.236], [-1.59, 5.663, -7.229], [-4.81, 5.63, -7.205], [3.199, 4.555, -7.21], [0.019, 4.567, -7.206], [-0.016, 0.006, -7.196], [-3.194, 4.552, -7.179], [1.608, 6.8, -5.622], [0.006, 3.407, -5.615], [-1.6, 6.802, -5.61], [-3.199, 3.396, -5.607], [-1.598, 2.265, -5.613], [3.204, 3.406, -5.618], [1.603, 2.266, -5.603], [-0.0, 7.927, -5.612], [-3.205, 4.532, -4.006], [1.602, 5.665, -4.006], [0.0, 0.0, -4.006], [-1.602, 5.665, -4.006], [0.0, 4.532, -4.006], [-1.602, 1.133, -4.006], [3.205, 4.532, -4.006], [1.602, 1.133, -4.006], [-1.602, 6.798, -2.403], [-3.205, 3.399, -2.403], [1.602, 2.266, -2.403], [0.0, 7.931, -2.403], [1.602, 6.798, -2.403], [0.0, 3.399, -2.403], [-1.602, 2.266, -2.403], [3.205, 3.399, -2.403], [-6.409, 4.532, -0.801], [-1.602, 5.665, -0.801], [3.205, 4.532, -0.801], [1.602, 1.133, -0.801], [-3.205, 4.532, -0.801], [1.602, 5.665, -0.801], [0.0, 4.532, -0.801], [-1.602, 1.133, -0.801], [1.602, 2.266, 0.801], [0.0, 7.931, 0.801], [-1.602, 2.266, 0.801], [3.205, 3.399, 0.801], [-1.602, 6.798, 0.801], [-3.205, 3.399, 0.801], [1.602, 6.798, 0.801], [0.0, 3.399, 0.801], [3.205, 4.532, 2.403], [1.602, 1.133, 2.403], [0.0, 4.532, 2.403], [-1.602, 1.133, 2.403], [0.0, 0.0, 2.403], [-1.602, 5.665, 2.403], [-3.205, 4.532, 2.403], [1.602, 5.665, 2.403], [-1.602, 2.266, 4.006], [3.205, 3.399, 4.006], [1.602, 6.798, 4.006], [0.0, 3.399, 4.006], [1.602, 2.266, 4.006], [0.0, 7.931, 4.006], [-1.602, 6.798, 4.006], [-3.205, 3.399, 4.006], [-0.004, 4.534, 5.611], [-1.6, 1.128, 5.607], [-3.209, 4.529, 5.603], [1.596, 5.658, 5.612], [3.205, 4.532, 5.622], [1.604, 1.14, 5.616], [0.0, -0.003, 5.612], [-1.61, 5.67, 5.619], [-1.601, 2.283, 7.18], [1.576, 6.802, 7.194], [1.611, 2.298, 7.208], [-1.617, 6.819, 7.21], [-3.217, 3.362, 7.206], [0.002, 3.394, 7.232], [-0.014, 7.915, 7.234], [3.209, 3.418, 7.275], [-3.22, 4.569, 8.667], [0.001, 0.045, 8.734], [-4.807, 5.632, 8.773], [-0.043, 4.55, 8.762], [-1.633, 5.643, 8.817], [-1.564, 1.173, 8.813], [3.196, 4.614, 8.822], [1.585, 5.69, 8.855], [-1.103, 3.074, 10.459], [1.654, 7.201, 10.627], [2.473, 3.624, 10.642], [-0.388, 8.701, 10.753], [-3.259, 4.649, 10.744], [-1.846, 6.754, 10.758], [0.243, 5.115, 10.762], [3.789, 5.658, 10.799], [1.028, 1.693, 10.838], [-2.93, 2.906, 12.479], [0.616, 3.413, 12.509], [-1.493, 4.893, 12.512], [-5.039, 4.388, 12.521], [-0.069, 6.93, 12.522], [4.192, 3.91, 12.531], [-0.802, 1.415, 12.528], [2.039, 5.424, 12.527], [-3.614, 6.433, 12.548], [2.404, 3.663, 14.302], [3.83, 5.681, 14.288], [-1.156, 3.158, 14.306], [-1.848, 6.677, 14.301], [-0.431, 8.696, 14.291], [0.988, 1.647, 14.281], [0.278, 5.166, 14.3], [1.709, 7.182, 14.305], [-3.268, 4.655, 14.296], [4.194, 3.914, 16.064], [-0.789, 1.39, 16.068], [0.634, 3.402, 16.073], [-0.076, 6.937, 16.069], [-5.063, 4.421, 16.063], [-3.64, 6.43, 16.064], [2.06, 5.418, 16.075], [-2.924, 2.901, 16.077], [-1.499, 4.92, 16.076], [-0.431, 8.7, 17.849], [0.993, 1.643, 17.85], [2.416, 3.659, 17.85], [1.703, 7.187, 17.836], [-3.281, 4.672, 17.837], [-1.855, 6.686, 17.841], [3.841, 5.669, 17.849], [-1.145, 3.151, 17.844], [0.28, 5.17, 17.84], [-5.046, 4.405, 19.62], [-3.624, 6.426, 19.614], [4.202, 3.913, 19.623], [-2.935, 2.909, 19.606], [-1.501, 4.917, 19.613], [-0.07, 6.932, 19.61], [-0.789, 1.396, 19.633], [0.628, 3.413, 19.61], [2.052, 5.432, 19.625]]}, "structure_relaxed_in_r2scan": {"lattice_angstrom": [[6.409, 4.532, 0.0], [-6.409, 4.532, 0.0], [-0.227, -2.492, 33.984]], "species": ["Cu", "Cu", "Cu", "Cu", "Cu", "Cu", "Cu", "Cu", "Cu", "Cu", "Cu", "Cu", "Cu", "Cu", "Cu", "Cu", "Cu", "Cu", "P", "B", "P", "P", "B", "P", "B", "B", "P", "P", "P", "P", "B", "B", "B", "B", "B", "P", "B", "P", "B", "P", "B", "P", "B", "P", "B", "P", "B", "P", "B", "P", "B", "P", "B", "P", "B", "P", "B", "P", "B", "P", "B", "P", "B", "P", "B", "P", "B", "P", "B", "P", "B", "P", "B", "P", "B", "P", "B", "P", "B", "P", "B", "P", "B", "P", "B", "P", "B", "P", "B", "P", "B", "P", "B", "P", "B", "P", "B", "P", "B", "B", "B", "B", "P", "P", "P", "P", "B", "B", "P", "B", "P", "P", "B", "P", "Cu", "Cu", "Cu", "Cu", "Cu", "Cu", "Cu", "Cu", "Cu", "Cu", "Cu", "Cu", "Cu", "Cu", "Cu", "Cu", "Cu", "Cu", "Cu", "Cu", "Cu", "Cu", "Cu", "Cu", "Cu", "Cu", "Cu", "Cu", "Cu", "Cu", "Cu", "Cu", "Cu", "Cu", "Cu", "Cu", "Cu", "Cu", "Cu", "Cu", "Cu", "Cu", "Cu", "Cu", "Cu", "Cu", "Cu", "Cu", "Cu", "Cu", "Cu", "Cu", "Cu", "Cu"], "cartesian_positions_angstrom": [[1.241, 4.132, -12.556], [0.501, 7.652, -12.532], [-2.347, 3.637, -12.534], [2.64, 6.144, -12.54], [4.799, 4.632, -12.527], [-0.185, 2.099, -12.534], [3.367, 2.603, -12.523], [-0.931, 5.644, -12.521], [-4.474, 5.142, -12.488], [-0.524, 3.932, -10.832], [-4.149, 3.362, -10.801], [-1.295, 7.335, -10.774], [3.016, 4.443, -10.76], [1.595, 2.335, -10.755], [-1.933, 1.859, -10.738], [0.115, 0.361, -10.625], [0.941, 5.855, -10.63], [-2.664, 5.313, -10.459], [-0.015, 7.954, -8.818], [1.596, 6.881, -8.805], [-3.169, 3.432, -8.777], [3.174, 3.389, -8.784], [-1.644, 6.832, -8.76], [-0.003, 3.371, -8.752], [-1.604, 2.32, -8.71], [1.587, 2.311, -8.675], [1.602, 5.684, -7.258], [4.793, 5.65, -7.219], [-1.606, 5.668, -7.228], [-4.82, 5.64, -7.205], [3.188, 4.56, -7.194], [0.001, 4.574, -7.198], [-0.022, 0.014, -7.188], [-3.209, 4.562, -7.173], [1.601, 6.804, -5.618], [-0.0, 3.406, -5.616], [-1.605, 6.804, -5.61], [-3.206, 3.397, -5.607], [-1.604, 2.271, -5.609], [3.197, 3.4, -5.613], [1.597, 2.27, -5.605], [-0.006, 7.926, -5.609], [-3.205, 4.532, -4.006], [1.602, 5.665, -4.006], [0.0, 0.0, -4.006], [-1.602, 5.665, -4.006], [0.0, 4.532, -4.006], [-1.602, 1.133, -4.006], [3.205, 4.532, -4.006], [1.602, 1.133, -4.006], [-1.602, 6.798, -2.403], [-3.205, 3.399, -2.403], [1.602, 2.266, -2.403], [0.0, 7.931, -2.403], [1.602, 6.798, -2.403], [0.0, 3.399, -2.403], [-1.602, 2.266, -2.403], [3.205, 3.399, -2.403], [-6.409, 4.532, -0.801], [-1.602, 5.665, -0.801], [3.205, 4.532, -0.801], [1.602, 1.133, -0.801], [-3.205, 4.532, -0.801], [1.602, 5.665, -0.801], [0.0, 4.532, -0.801], [-1.602, 1.133, -0.801], [1.602, 2.266, 0.801], [0.0, 7.931, 0.801], [-1.602, 2.266, 0.801], [3.205, 3.399, 0.801], [-1.602, 6.798, 0.801], [-3.205, 3.399, 0.801], [1.602, 6.798, 0.801], [0.0, 3.399, 0.801], [3.205, 4.532, 2.403], [1.602, 1.133, 2.403], [0.0, 4.532, 2.403], [-1.602, 1.133, 2.403], [0.0, 0.0, 2.403], [-1.602, 5.665, 2.403], [-3.205, 4.532, 2.403], [1.602, 5.665, 2.403], [-1.602, 2.266, 4.006], [3.205, 3.399, 4.006], [1.602, 6.798, 4.006], [0.0, 3.399, 4.006], [1.602, 2.266, 4.006], [0.0, 7.931, 4.006], [-1.602, 6.798, 4.006], [-3.205, 3.399, 4.006], [-0.005, 4.54, 5.608], [-1.605, 1.131, 5.604], [-3.211, 4.537, 5.604], [1.594, 5.661, 5.607], [3.201, 4.54, 5.616], [1.601, 1.14, 5.614], [-0.003, 0.008, 5.607], [-1.612, 5.667, 5.611], [-1.61, 2.297, 7.169], [1.576, 6.814, 7.183], [1.601, 2.31, 7.193], [-1.622, 6.83, 7.19], [-3.221, 3.375, 7.202], [-0.007, 3.403, 7.222], [-0.017, 7.92, 7.216], [3.201, 3.42, 7.254], [-3.224, 4.578, 8.673], [-0.005, 0.058, 8.709], [-4.814, 5.642, 8.747], [-0.048, 4.568, 8.752], [-1.639, 5.658, 8.778], [-1.574, 1.171, 8.773], [3.191, 4.619, 8.798], [1.579, 5.692, 8.814], [-1.097, 3.065, 10.444], [1.68, 7.181, 10.607], [2.514, 3.605, 10.615], [-0.366, 8.672, 10.729], [-3.248, 4.623, 10.747], [-1.824, 6.727, 10.744], [0.269, 5.094, 10.76], [3.821, 5.655, 10.782], [1.039, 1.694, 10.812], [-2.913, 2.898, 12.472], [0.63, 3.403, 12.503], [-1.477, 4.891, 12.505], [-5.032, 4.389, 12.515], [-0.046, 6.921, 12.511], [4.201, 3.901, 12.517], [-0.785, 1.396, 12.511], [2.063, 5.407, 12.508], [-3.605, 6.42, 12.537], [2.415, 3.655, 14.306], [3.845, 5.672, 14.29], [-1.142, 3.146, 14.305], [-1.84, 6.674, 14.295], [-0.423, 8.689, 14.295], [0.996, 1.64, 14.287], [0.296, 5.158, 14.303], [1.719, 7.174, 14.301], [-3.258, 4.648, 14.301], [4.2, 3.909, 16.079], [-0.778, 1.383, 16.082], [0.64, 3.398, 16.087], [-0.072, 6.928, 16.083], [-5.054, 4.411, 16.075], [-3.629, 6.424, 16.078], [2.072, 5.414, 16.085], [-2.917, 2.896, 16.088], [-1.491, 4.911, 16.081], [-0.426, 8.692, 17.874], [1.003, 1.635, 17.876], [2.418, 3.658, 17.876], [1.707, 7.179, 17.865], [-3.273, 4.663, 17.869], [-1.851, 6.678, 17.87], [3.851, 5.662, 17.878], [-1.143, 3.147, 17.873], [0.286, 5.162, 17.87], [-5.043, 4.398, 19.659], [-3.624, 6.423, 19.662], [4.204, 3.904, 19.66], [-2.93, 2.899, 19.653], [-1.492, 4.908, 19.658], [-0.066, 6.925, 19.655], [-0.785, 1.388, 19.671], [0.632, 3.404, 19.649], [2.058, 5.424, 19.667]]}}, {"contact_face": "(111)", "contact_strains_percent": [0.8, -5.5], "area_angstrom2": 58.1, "formula": "B48Cu77P48", "electron_barrier_eV": 1.27, "hole_barrier_eV": 0.68, "interface_energy_J_per_m2": 1.79, "k_mesh": [4, 4, 1], "largest_force_eV_per_angstrom": 0.038, "relaxation_settled": true, "thickest_mixed_layer_angstrom": 0.0, "contact_atoms": 77, "contact_atoms_over_3.6_angstrom_from_the_semiconductors": 55, "structure_from_the_learned_potential": {"lattice_angstrom": [[6.409, 0.0, 0.0], [0.0, 9.064, 0.0], [-2.821, 2.567, 34.09]], "species": ["Cu", "Cu", "Cu", "Cu", "Cu", "Cu", "Cu", "Cu", "Cu", "Cu", "Cu", "Cu", "Cu", "Cu", "Cu", "Cu", "Cu", "Cu", "Cu", "Cu", "Cu", "Cu", "B", "B", "P", "P", "P", "B", "B", "P", "P", "P", "B", "P", "P", "B", "B", "B", "B", "P", "B", "P", "B", "P", "B", "P", "B", "P", "B", "P", "B", "P", "B", "P", "B", "P", "B", "P", "B", "P", "B", "P", "B", "P", "B", "P", "B", "P", "B", "P", "B", "P", "B", "P", "B", "P", "B", "P", "B", "P", "B", "P", "B", "P", "B", "P", "B", "P", "B", "P", "B", "P", "B", "P", "B", "P", "B", "P", "B", "P", "B", "P", "B", "B", "B", "P", "P", "B", "P", "P", "P", "B", "B", "P", "P", "P", "B", "B", "Cu", "Cu", "Cu", "Cu", "Cu", "Cu", "Cu", "Cu", "Cu", "Cu", "Cu", "Cu", "Cu", "Cu", "Cu", "Cu", "Cu", "Cu", "Cu", "Cu", "Cu", "Cu", "Cu", "Cu", "Cu", "Cu", "Cu", "Cu", "Cu", "Cu", "Cu", "Cu", "Cu", "Cu", "Cu", "Cu", "Cu", "Cu", "Cu", "Cu", "Cu", "Cu", "Cu", "Cu", "Cu", "Cu", "Cu", "Cu", "Cu", "Cu", "Cu", "Cu", "Cu", "Cu", "Cu"], "cartesian_positions_angstrom": [[4.517, 9.003, -12.906], [0.99, 3.222, -12.876], [0.426, 0.768, -12.877], [6.227, 7.317, -12.871], [2.134, 8.172, -12.873], [3.886, 6.504, -12.859], [3.331, 4.054, -12.834], [5.65, 4.864, -12.829], [5.069, 2.399, -12.828], [2.743, 1.538, -12.828], [1.577, 5.669, -12.802], [3.592, 7.99, -10.93], [2.397, 2.942, -10.873], [6.004, 8.76, -10.854], [1.278, 7.038, -10.804], [5.244, 6.256, -10.756], [0.111, 2.095, -10.739], [4.734, 3.811, -10.706], [0.634, 4.651, -10.694], [4.238, 1.319, -10.685], [1.908, 0.552, -10.404], [2.966, 5.419, -10.272], [1.622, 2.282, -8.855], [4.844, 2.326, -8.828], [6.402, 7.848, -8.827], [0.038, 3.442, -8.792], [3.236, 3.439, -8.787], [4.761, 6.804, -8.768], [1.622, 6.762, -8.733], [3.166, 7.92, -8.739], [4.829, 1.135, -7.28], [1.611, 1.138, -7.27], [0.016, 0.005, -7.24], [4.796, 5.658, -7.214], [1.602, 5.644, -7.19], [3.215, 0.042, -7.192], [6.407, 4.555, -7.175], [3.203, 4.546, -7.164], [4.81, 6.805, -5.61], [3.207, 3.383, -5.604], [4.814, 2.254, -5.625], [3.211, 7.945, -5.61], [1.606, 6.807, -5.604], [-0.003, 3.394, -5.606], [1.598, 2.261, -5.624], [0.004, 7.943, -5.624], [0.0, 0.0, -4.006], [4.807, 5.665, -4.006], [0.0, 4.532, -4.006], [4.807, 1.133, -4.006], [3.205, 0.0, -4.006], [1.602, 5.665, -4.006], [3.205, 4.532, -4.006], [1.602, 1.133, -4.006], [1.602, 2.266, -2.403], [0.0, 7.931, -2.403], [1.602, 6.798, -2.403], [0.0, 3.399, -2.403], [4.807, 2.266, -2.403], [3.205, 7.931, -2.403], [4.807, 6.798, -2.403], [3.205, 3.399, -2.403], [3.205, 4.532, -0.801], [1.602, 1.133, -0.801], [3.205, 9.064, -0.801], [1.602, 5.665, -0.801], [6.409, 4.532, -0.801], [4.807, 1.133, -0.801], [6.409, 9.064, -0.801], [4.807, 5.665, -0.801], [4.807, 6.798, 0.801], [3.205, 3.399, 0.801], [4.807, 2.266, 0.801], [3.205, 7.931, 0.801], [1.602, 6.798, 0.801], [0.0, 3.399, 0.801], [1.602, 2.266, 0.801], [0.0, 7.931, 0.801], [0.0, 0.0, 2.403], [4.807, 5.665, 2.403], [0.0, 4.532, 2.403], [4.807, 1.133, 2.403], [3.205, 0.0, 2.403], [1.602, 5.665, 2.403], [3.205, 4.532, 2.403], [1.602, 1.133, 2.403], [1.602, 2.266, 4.006], [0.0, 7.931, 4.006], [1.602, 6.798, 4.006], [0.0, 3.399, 4.006], [4.807, 2.266, 4.006], [3.205, 7.931, 4.006], [4.807, 6.798, 4.006], [3.205, 3.399, 4.006], [3.206, 4.519, 5.625], [1.604, 1.146, 5.61], [3.203, 0.006, 5.61], [1.6, 5.647, 5.603], [-0.009, 4.525, 5.625], [4.806, 1.143, 5.623], [-0.001, 0.009, 5.604], [4.799, 5.657, 5.605], [1.591, 6.808, 7.163], [4.796, 6.817, 7.172], [1.604, 2.303, 7.195], [6.4, 7.906, 7.188], [3.185, 7.918, 7.21], [4.815, 2.266, 7.241], [0.001, 3.4, 7.271], [3.219, 3.396, 7.278], [1.552, 1.111, 8.739], [0.007, 9.022, 8.732], [3.148, 0.0, 8.762], [1.623, 5.698, 8.787], [4.832, 5.702, 8.79], [4.787, 1.043, 8.827], [3.231, 4.59, 8.823], [0.008, 4.545, 8.856], [1.362, 7.686, 10.279], [0.298, 2.817, 10.425], [2.63, 3.587, 10.686], [5.436, 6.916, 10.69], [3.128, 6.078, 10.703], [4.914, 4.363, 10.738], [3.639, 8.526, 10.755], [6.079, 0.24, 10.804], [4.392, 1.962, 10.85], [0.79, 5.21, 10.874], [1.984, 1.191, 10.929], [6.377, 7.935, 12.804], [3.461, 4.668, 12.827], [4.043, 7.133, 12.829], [1.134, 3.805, 12.829], [1.724, 6.322, 12.837], [2.277, 8.77, 12.857], [5.227, 3.035, 12.874], [0.524, 1.375, 12.874], [4.618, 0.52, 12.872], [5.792, 5.49, 12.876], [2.907, 2.205, 12.906], [2.6, 7.397, 14.943], [0.274, 6.581, 14.942], [4.348, 5.752, 14.947], [3.176, 0.798, 14.97], [0.842, 9.039, 14.944], [4.928, 8.213, 14.948], [3.767, 3.291, 14.964], [1.43, 2.455, 14.955], [5.503, 1.631, 14.958], [2.017, 4.926, 14.933], [6.101, 4.106, 14.961], [2.288, 8.776, 17.045], [6.37, 7.959, 17.047], [4.04, 7.135, 17.047], [2.874, 2.193, 17.04], [0.541, 1.365, 17.043], [4.62, 0.54, 17.05], [3.461, 4.67, 17.039], [1.129, 3.845, 17.047], [5.207, 3.017, 17.049], [1.709, 6.31, 17.044], [5.793, 5.494, 17.045], [1.978, 1.097, 19.119], [6.05, 0.273, 19.147], [3.726, 8.51, 19.146], [2.568, 3.589, 19.123], [0.231, 2.753, 19.138], [4.304, 1.929, 19.134], [3.146, 6.048, 19.141], [0.816, 5.224, 19.157], [4.902, 4.405, 19.13], [1.397, 7.694, 19.149], [5.481, 6.878, 19.149]]}, "structure_relaxed_in_r2scan": {"lattice_angstrom": [[6.409, 0.0, 0.0], [0.0, 9.064, 0.0], [-2.762, 2.558, 34.108]], "species": ["Cu", "Cu", "Cu", "Cu", "Cu", "Cu", "Cu", "Cu", "Cu", "Cu", "Cu", "Cu", "Cu", "Cu", "Cu", "Cu", "Cu", "Cu", "Cu", "Cu", "Cu", "Cu", "B", "B", "P", "P", "P", "B", "B", "P", "P", "P", "B", "P", "P", "B", "B", "B", "B", "P", "B", "P", "B", "P", "B", "P", "B", "P", "B", "P", "B", "P", "B", "P", "B", "P", "B", "P", "B", "P", "B", "P", "B", "P", "B", "P", "B", "P", "B", "P", "B", "P", "B", "P", "B", "P", "B", "P", "B", "P", "B", "P", "B", "P", "B", "P", "B", "P", "B", "P", "B", "P", "B", "P", "B", "P", "B", "P", "B", "P", "B", "P", "B", "B", "B", "P", "P", "B", "P", "P", "P", "B", "B", "P", "P", "P", "B", "B", "Cu", "Cu", "Cu", "Cu", "Cu", "Cu", "Cu", "Cu", "Cu", "Cu", "Cu", "Cu", "Cu", "Cu", "Cu", "Cu", "Cu", "Cu", "Cu", "Cu", "Cu", "Cu", "Cu", "Cu", "Cu", "Cu", "Cu", "Cu", "Cu", "Cu", "Cu", "Cu", "Cu", "Cu", "Cu", "Cu", "Cu", "Cu", "Cu", "Cu", "Cu", "Cu", "Cu", "Cu", "Cu", "Cu", "Cu", "Cu", "Cu", "Cu", "Cu", "Cu", "Cu", "Cu", "Cu"], "cartesian_positions_angstrom": [[4.517, 8.997, -12.903], [1.0, 3.222, -12.878], [0.433, 0.755, -12.894], [6.238, 7.317, -12.868], [2.146, 8.169, -12.869], [3.899, 6.5, -12.858], [3.342, 4.05, -12.832], [5.659, 4.857, -12.836], [5.072, 2.386, -12.816], [2.74, 1.532, -12.821], [1.588, 5.661, -12.801], [3.61, 7.975, -10.916], [2.42, 2.943, -10.874], [6.03, 8.768, -10.849], [1.285, 7.033, -10.811], [5.261, 6.237, -10.756], [0.133, 2.099, -10.751], [4.754, 3.792, -10.7], [0.66, 4.645, -10.686], [4.249, 1.302, -10.659], [1.922, 0.544, -10.369], [2.988, 5.414, -10.284], [1.619, 2.272, -8.852], [4.837, 2.332, -8.815], [6.394, 7.855, -8.817], [0.033, 3.438, -8.784], [3.222, 3.436, -8.775], [4.738, 6.815, -8.782], [1.614, 6.759, -8.734], [3.146, 7.938, -8.731], [4.821, 1.134, -7.268], [1.604, 1.141, -7.254], [0.009, 0.006, -7.236], [4.786, 5.662, -7.22], [1.596, 5.646, -7.184], [3.205, 0.045, -7.186], [6.398, 4.559, -7.177], [3.196, 4.546, -7.163], [4.807, 6.805, -5.613], [3.204, 3.383, -5.603], [4.81, 2.256, -5.624], [3.207, 7.942, -5.608], [1.602, 6.808, -5.604], [-0.009, 3.396, -5.607], [1.592, 2.265, -5.622], [0.001, 7.94, -5.621], [0.0, 0.0, -4.006], [4.807, 5.665, -4.006], [0.0, 4.532, -4.006], [4.807, 1.133, -4.006], [3.205, 0.0, -4.006], [1.602, 5.665, -4.006], [3.205, 4.532, -4.006], [1.602, 1.133, -4.006], [1.602, 2.266, -2.403], [0.0, 7.931, -2.403], [1.602, 6.798, -2.403], [0.0, 3.399, -2.403], [4.807, 2.266, -2.403], [3.205, 7.931, -2.403], [4.807, 6.798, -2.403], [3.205, 3.399, -2.403], [3.205, 4.532, -0.801], [1.602, 1.133, -0.801], [3.205, 9.064, -0.801], [1.602, 5.665, -0.801], [6.409, 4.532, -0.801], [4.807, 1.133, -0.801], [6.409, 9.064, -0.801], [4.807, 5.665, -0.801], [4.807, 6.798, 0.801], [3.205, 3.399, 0.801], [4.807, 2.266, 0.801], [3.205, 7.931, 0.801], [1.602, 6.798, 0.801], [0.0, 3.399, 0.801], [1.602, 2.266, 0.801], [0.0, 7.931, 0.801], [0.0, 0.0, 2.403], [4.807, 5.665, 2.403], [0.0, 4.532, 2.403], [4.807, 1.133, 2.403], [3.205, 0.0, 2.403], [1.602, 5.665, 2.403], [3.205, 4.532, 2.403], [1.602, 1.133, 2.403], [1.602, 2.266, 4.006], [0.0, 7.931, 4.006], [1.602, 6.798, 4.006], [0.0, 3.399, 4.006], [4.807, 2.266, 4.006], [3.205, 7.931, 4.006], [4.807, 6.798, 4.006], [3.205, 3.399, 4.006], [3.207, 4.521, 5.625], [1.604, 1.145, 5.608], [3.204, 0.007, 5.612], [1.6, 5.649, 5.603], [-0.012, 4.531, 5.621], [4.806, 1.142, 5.622], [-0.001, 0.01, 5.603], [4.796, 5.662, 5.605], [1.592, 6.811, 7.163], [4.794, 6.824, 7.174], [1.6, 2.312, 7.186], [6.401, 7.91, 7.182], [3.182, 7.927, 7.218], [4.814, 2.274, 7.236], [-0.0, 3.408, 7.252], [3.217, 3.401, 7.269], [1.539, 1.138, 8.727], [0.007, 9.025, 8.729], [3.133, 0.02, 8.775], [1.619, 5.7, 8.775], [4.84, 5.706, 8.78], [4.788, 1.055, 8.815], [3.236, 4.6, 8.816], [0.014, 4.537, 8.85], [1.37, 7.684, 10.297], [0.302, 2.814, 10.376], [2.633, 3.576, 10.66], [5.452, 6.916, 10.682], [3.135, 6.067, 10.697], [4.92, 4.372, 10.741], [3.648, 8.51, 10.752], [6.08, 0.245, 10.809], [4.407, 1.97, 10.842], [0.802, 5.21, 10.868], [1.994, 1.186, 10.911], [6.381, 7.934, 12.795], [3.459, 4.662, 12.811], [4.05, 7.127, 12.828], [1.129, 3.801, 12.817], [1.724, 6.321, 12.828], [2.285, 8.766, 12.844], [5.229, 3.025, 12.878], [0.535, 1.373, 12.865], [4.622, 0.525, 12.865], [5.798, 5.488, 12.873], [2.904, 2.203, 12.896], [2.575, 7.394, 14.942], [0.25, 6.585, 14.947], [4.326, 5.753, 14.945], [3.154, 0.804, 14.968], [0.822, 9.039, 14.935], [4.902, 8.217, 14.943], [3.747, 3.288, 14.96], [1.409, 2.459, 14.959], [5.488, 1.629, 14.964], [1.996, 4.926, 14.924], [6.077, 4.11, 14.964], [2.288, 8.768, 17.053], [6.37, 7.96, 17.052], [4.039, 7.131, 17.055], [2.872, 2.194, 17.049], [0.541, 1.357, 17.054], [4.618, 0.534, 17.055], [3.462, 4.667, 17.041], [1.129, 3.845, 17.055], [5.208, 3.013, 17.056], [1.706, 6.304, 17.053], [5.793, 5.492, 17.058], [2.007, 1.09, 19.132], [6.079, 0.264, 19.167], [3.755, 8.501, 19.163], [2.599, 3.576, 19.136], [0.26, 2.746, 19.147], [4.338, 1.916, 19.137], [3.173, 6.036, 19.155], [0.85, 5.212, 19.18], [4.93, 4.4, 19.138], [1.425, 7.682, 19.16], [5.513, 6.868, 19.156]]}}, {"contact_face": "(111)", "contact_strains_percent": [5.6, 3.5], "area_angstrom2": 72.6, "formula": "B60Cu84P60", "electron_barrier_eV": 1.25, "hole_barrier_eV": 0.7, "interface_energy_J_per_m2": 1.79, "k_mesh": [4, 4, 1], "largest_force_eV_per_angstrom": 0.032, "relaxation_settled": true, "thickest_mixed_layer_angstrom": 0.0, "contact_atoms": 84, "contact_atoms_over_3.6_angstrom_from_the_semiconductors": 60, "structure_from_the_learned_potential": {"lattice_angstrom": [[-6.409, 4.532, 0.0], [-3.205, -9.064, 0.0], [3.681, 0.592, 33.447]], "species": ["Cu", "Cu", "Cu", "Cu", "Cu", "Cu", "Cu", "Cu", "Cu", "Cu", "Cu", "Cu", "Cu", "Cu", "Cu", "Cu", "Cu", "Cu", "Cu", "Cu", "Cu", "Cu", "Cu", "Cu", "P", "B", "B", "P", "B", "P", "P", "B", "P", "B", "P", "P", "P", "P", "B", "B", "P", "B", "B", "B", "B", "P", "B", "P", "B", "P", "B", "P", "B", "P", "B", "P", "B", "P", "B", "P", "B", "P", "B", "P", "B", "P", "B", "P", "B", "P", "B", "P", "B", "P", "B", "P", "B", "P", "B", "P", "B", "P", "B", "P", "B", "P", "B", "P", "B", "P", "B", "P", "B", "P", "B", "P", "B", "P", "B", "P", "B", "P", "B", "P", "B", "P", "B", "P", "B", "P", "B", "P", "B", "P", "B", "P", "B", "P", "B", "P", "B", "P", "B", "P", "B", "B", "B", "P", "B", "B", "P", "P", "P", "P", "B", "P", "B", "P", "P", "P", "B", "B", "P", "B", "Cu", "Cu", "Cu", "Cu", "Cu", "Cu", "Cu", "Cu", "Cu", "Cu", "Cu", "Cu", "Cu", "Cu", "Cu", "Cu", "Cu", "Cu", "Cu", "Cu", "Cu", "Cu", "Cu", "Cu", "Cu", "Cu", "Cu", "Cu", "Cu", "Cu", "Cu", "Cu", "Cu", "Cu", "Cu", "Cu", "Cu", "Cu", "Cu", "Cu", "Cu", "Cu", "Cu", "Cu", "Cu", "Cu", "Cu", "Cu", "Cu", "Cu", "Cu", "Cu", "Cu", "Cu", "Cu", "Cu", "Cu", "Cu", "Cu", "Cu"], "cartesian_positions_angstrom": [[-4.936, -1.114, -12.761], [-3.375, -7.871, -12.755], [-7.339, -2.264, -12.733], [-5.511, -6.378, -12.722], [-6.807, 3.055, -12.724], [-4.741, 1.464, -12.719], [-7.158, 0.473, -12.716], [-7.64, -4.845, -12.72], [-2.846, -2.618, -12.699], [-2.534, 0.036, -12.709], [-5.258, -3.779, -12.682], [-3.085, -5.234, -12.658], [-6.472, -0.893, -10.882], [-3.95, 2.682, -10.819], [-2.373, -6.732, -10.759], [-1.895, -1.381, -10.752], [-9.21, -4.651, -10.76], [-4.451, -2.561, -10.721], [-4.883, -7.742, -10.688], [-4.628, -5.143, -10.643], [-4.007, 0.162, -10.645], [-6.205, 1.585, -10.558], [-2.239, -3.937, -10.492], [-6.786, -3.707, -10.452], [-3.24, -1.159, -8.836], [-1.606, -2.294, -8.816], [-4.81, 2.299, -8.823], [-3.154, -5.623, -8.816], [-4.791, -6.697, -8.816], [-6.424, 3.379, -8.814], [-6.397, -5.589, -8.814], [-7.979, -2.273, -8.774], [-6.4, -1.184, -8.71], [-4.82, -2.252, -8.684], [-4.802, -7.912, -7.282], [-4.79, 1.139, -7.264], [-1.598, -3.397, -7.233], [-8.026, -3.415, -7.227], [-3.193, 0.024, -7.228], [-3.219, -9.051, -7.207], [-4.796, -3.431, -7.196], [-6.4, 0.034, -7.19], [-3.18, -4.519, -7.176], [-6.42, -4.508, -7.172], [-4.799, -2.262, -5.604], [-6.412, -5.672, -5.607], [-4.806, 2.263, -5.624], [-6.405, -1.128, -5.608], [-1.6, -2.26, -5.615], [-3.199, -5.672, -5.605], [-4.806, -6.802, -5.623], [-3.196, -1.12, -5.624], [-8.011, -2.271, -5.613], [-6.413, 3.404, -5.616], [-3.205, 0.0, -4.006], [-4.807, -3.399, -4.006], [-6.409, -4.532, -4.006], [-4.807, 1.133, -4.006], [0.0, 0.0, -4.006], [-1.602, -3.399, -4.006], [-3.205, -4.532, -4.006], [-1.602, 1.133, -4.006], [-6.409, 0.0, -4.006], [-8.012, -3.399, -4.006], [-4.807, -6.798, -2.403], [-3.205, -1.133, -2.403], [-4.807, -2.266, -2.403], [-6.409, -5.665, -2.403], [-8.012, -2.266, -2.403], [-6.409, 3.399, -2.403], [-1.602, -2.266, -2.403], [-3.205, -5.665, -2.403], [-4.807, 2.266, -2.403], [-6.409, -1.133, -2.403], [-3.205, -4.532, -0.801], [-1.602, 1.133, -0.801], [-3.205, 0.0, -0.801], [-4.807, -3.399, -0.801], [-6.409, 0.0, -0.801], [-8.012, -3.399, -0.801], [0.0, 0.0, -0.801], [-1.602, -3.399, -0.801], [-6.409, -4.532, -0.801], [-4.807, 1.133, -0.801], [-1.602, -2.266, 0.801], [-3.205, -5.665, 0.801], [-4.807, -6.798, 0.801], [-3.205, -1.133, 0.801], [-4.807, 2.266, 0.801], [-6.409, -1.133, 0.801], [-8.012, -2.266, 0.801], [-6.409, 3.399, 0.801], [-4.807, -2.266, 0.801], [-6.409, -5.665, 0.801], [0.0, 0.0, 2.403], [-1.602, -3.399, 2.403], [-3.205, -4.532, 2.403], [-1.602, 1.133, 2.403], [-6.409, -4.532, 2.403], [-4.807, 1.133, 2.403], [-6.409, 0.0, 2.403], [-8.012, -3.399, 2.403], [-3.205, 0.0, 2.403], [-4.807, -3.399, 2.403], [-8.012, -2.266, 4.006], [-6.409, 3.399, 4.006], [-1.602, -2.266, 4.006], [-3.205, -5.665, 4.006], [-4.807, -2.266, 4.006], [-6.409, -5.665, 4.006], [-4.807, 2.266, 4.006], [-6.409, -1.133, 4.006], [-4.807, -6.798, 4.006], [-3.205, -1.133, 4.006], [-6.414, -0.006, 5.612], [-8.02, -3.396, 5.616], [-0.002, 0.004, 5.615], [-1.602, -3.409, 5.605], [-3.201, 0.002, 5.603], [-4.814, -3.408, 5.605], [-6.413, -4.537, 5.624], [-4.808, 1.136, 5.608], [-3.21, -4.537, 5.623], [-1.598, 1.143, 5.623], [-4.825, -2.246, 7.168], [-1.587, -2.26, 7.178], [-4.805, 2.294, 7.193], [-3.202, -1.171, 7.192], [-8.036, -2.254, 7.209], [-4.805, -6.78, 7.231], [-6.431, -1.154, 7.223], [-6.412, 3.394, 7.232], [-6.401, -5.663, 7.263], [-3.212, -5.649, 7.282], [-3.225, 0.004, 8.681], [-4.804, 1.072, 8.715], [-6.385, -0.015, 8.77], [-8.038, -3.423, 8.815], [-4.809, -3.318, 8.819], [-1.559, -3.373, 8.818], [-6.422, 4.497, 8.812], [-6.421, -4.493, 8.816], [-1.647, 1.092, 8.834], [-3.206, -4.436, 8.821], [-5.16, -1.495, 10.46], [-0.613, -1.699, 10.49], [-7.787, -5.236, 10.557], [-3.011, -2.929, 10.652], [-3.254, -5.528, 10.682], [-5.597, -6.712, 10.672], [-2.838, -0.348, 10.714], [-3.481, -8.215, 10.75], [-7.144, 0.044, 10.767], [-7.574, -2.423, 10.773], [-5.514, -4.215, 10.806], [-4.864, 1.353, 10.892], [-6.114, 3.923, 12.659], [-4.53, -2.834, 12.668], [-2.122, -1.711, 12.677], [-2.37, -4.332, 12.71], [-1.861, 0.923, 12.712], [-4.283, -0.201, 12.718], [-6.619, -1.317, 12.73], [-3.924, 2.528, 12.748], [-2.676, -6.967, 12.745], [-6.973, -3.947, 12.745], [-4.765, -5.491, 12.753], [-6.419, 1.364, 12.765], [-8.18, -1.206, 14.723], [-3.901, -4.224, 14.719], [-4.193, -6.886, 14.74], [-1.241, -0.477, 14.701], [-1.521, -3.088, 14.732], [-6.039, -2.716, 14.721], [-6.304, -5.34, 14.752], [-3.38, 1.053, 14.719], [-3.656, -1.595, 14.703], [-8.475, -3.864, 14.725], [-5.498, 2.584, 14.728], [-5.783, -0.068, 14.738], [-3.301, -5.639, 16.725], [-5.428, -4.119, 16.73], [-5.716, -6.769, 16.726], [-2.776, -0.36, 16.714], [-3.042, -2.987, 16.716], [-7.578, -2.611, 16.72], [-7.843, -5.245, 16.727], [-4.904, 1.164, 16.731], [-5.176, -1.471, 16.724], [-3.584, -8.287, 16.723], [-7.036, 2.673, 16.724], [-7.314, 0.041, 16.726], [-4.824, -5.541, 18.73], [-6.961, -4.01, 18.716], [-4.039, 2.418, 18.718], [-4.303, -0.24, 18.741], [-4.563, -2.876, 18.708], [-2.699, -7.048, 18.732], [-6.158, 3.916, 18.716], [-6.434, 1.269, 18.744], [-6.706, -1.349, 18.722], [-1.92, 0.883, 18.712], [-2.155, -1.772, 18.718], [-2.437, -4.391, 18.72]]}, "structure_relaxed_in_r2scan": {"lattice_angstrom": [[-6.409, 4.532, 0.0], [-3.205, -9.064, 0.0], [3.68, 0.613, 33.381]], "species": ["Cu", "Cu", "Cu", "Cu", "Cu", "Cu", "Cu", "Cu", "Cu", "Cu", "Cu", "Cu", "Cu", "Cu", "Cu", "Cu", "Cu", "Cu", "Cu", "Cu", "Cu", "Cu", "Cu", "Cu", "P", "B", "B", "P", "B", "P", "P", "B", "P", "B", "P", "P", "P", "P", "B", "B", "P", "B", "B", "B", "B", "P", "B", "P", "B", "P", "B", "P", "B", "P", "B", "P", "B", "P", "B", "P", "B", "P", "B", "P", "B", "P", "B", "P", "B", "P", "B", "P", "B", "P", "B", "P", "B", "P", "B", "P", "B", "P", "B", "P", "B", "P", "B", "P", "B", "P", "B", "P", "B", "P", "B", "P", "B", "P", "B", "P", "B", "P", "B", "P", "B", "P", "B", "P", "B", "P", "B", "P", "B", "P", "B", "P", "B", "P", "B", "P", "B", "P", "B", "P", "B", "B", "B", "P", "B", "B", "P", "P", "P", "P", "B", "P", "B", "P", "P", "P", "B", "B", "P", "B", "Cu", "Cu", "Cu", "Cu", "Cu", "Cu", "Cu", "Cu", "Cu", "Cu", "Cu", "Cu", "Cu", "Cu", "Cu", "Cu", "Cu", "Cu", "Cu", "Cu", "Cu", "Cu", "Cu", "Cu", "Cu", "Cu", "Cu", "Cu", "Cu", "Cu", "Cu", "Cu", "Cu", "Cu", "Cu", "Cu", "Cu", "Cu", "Cu", "Cu", "Cu", "Cu", "Cu", "Cu", "Cu", "Cu", "Cu", "Cu", "Cu", "Cu", "Cu", "Cu", "Cu", "Cu", "Cu", "Cu", "Cu", "Cu", "Cu", "Cu"], "cartesian_positions_angstrom": [[-4.924, -1.128, -12.738], [-3.375, -7.884, -12.732], [-7.327, -2.274, -12.697], [-5.485, -6.385, -12.697], [-6.781, 3.048, -12.702], [-4.721, 1.454, -12.694], [-7.143, 0.453, -12.7], [-7.618, -4.848, -12.692], [-2.822, -2.622, -12.676], [-2.533, 0.023, -12.691], [-5.238, -3.788, -12.662], [-3.058, -5.241, -12.64], [-6.444, -0.911, -10.864], [-3.905, 2.666, -10.805], [-2.378, -6.76, -10.737], [-1.868, -1.386, -10.737], [-9.186, -4.675, -10.746], [-4.412, -2.592, -10.714], [-4.868, -7.773, -10.662], [-4.589, -5.175, -10.636], [-3.993, 0.152, -10.623], [-6.176, 1.564, -10.566], [-2.208, -3.957, -10.485], [-6.748, -3.712, -10.426], [-3.252, -1.158, -8.814], [-1.622, -2.28, -8.797], [-4.809, 2.3, -8.814], [-3.154, -5.619, -8.785], [-4.8, -6.676, -8.812], [-6.427, 3.376, -8.796], [-6.417, -5.584, -8.793], [-7.993, -2.259, -8.746], [-6.415, -1.168, -8.698], [-4.84, -2.246, -8.69], [-4.811, -7.914, -7.281], [-4.798, 1.138, -7.252], [-1.607, -3.395, -7.219], [-8.035, -3.413, -7.212], [-3.203, 0.026, -7.222], [-3.228, -9.046, -7.204], [-4.809, -3.427, -7.195], [-6.41, 0.043, -7.182], [-3.195, -4.509, -7.169], [-6.431, -4.503, -7.164], [-4.805, -2.257, -5.606], [-6.416, -5.673, -5.605], [-4.811, 2.268, -5.622], [-6.411, -1.129, -5.609], [-1.605, -2.256, -5.611], [-3.206, -5.671, -5.603], [-4.812, -6.798, -5.626], [-3.2, -1.122, -5.62], [-8.02, -2.265, -5.608], [-6.418, 3.402, -5.614], [-3.205, 0.0, -4.006], [-4.807, -3.399, -4.006], [-6.409, -4.532, -4.006], [-4.807, 1.133, -4.006], [0.0, 0.0, -4.006], [-1.602, -3.399, -4.006], [-3.205, -4.532, -4.006], [-1.602, 1.133, -4.006], [-6.409, 0.0, -4.006], [-8.012, -3.399, -4.006], [-4.807, -6.798, -2.403], [-3.205, -1.133, -2.403], [-4.807, -2.266, -2.403], [-6.409, -5.665, -2.403], [-8.012, -2.266, -2.403], [-6.409, 3.399, -2.403], [-1.602, -2.266, -2.403], [-3.205, -5.665, -2.403], [-4.807, 2.266, -2.403], [-6.409, -1.133, -2.403], [-3.205, -4.532, -0.801], [-1.602, 1.133, -0.801], [-3.205, 0.0, -0.801], [-4.807, -3.399, -0.801], [-6.409, 0.0, -0.801], [-8.012, -3.399, -0.801], [0.0, 0.0, -0.801], [-1.602, -3.399, -0.801], [-6.409, -4.532, -0.801], [-4.807, 1.133, -0.801], [-1.602, -2.266, 0.801], [-3.205, -5.665, 0.801], [-4.807, -6.798, 0.801], [-3.205, -1.133, 0.801], [-4.807, 2.266, 0.801], [-6.409, -1.133, 0.801], [-8.012, -2.266, 0.801], [-6.409, 3.399, 0.801], [-4.807, -2.266, 0.801], [-6.409, -5.665, 0.801], [0.0, 0.0, 2.403], [-1.602, -3.399, 2.403], [-3.205, -4.532, 2.403], [-1.602, 1.133, 2.403], [-6.409, -4.532, 2.403], [-4.807, 1.133, 2.403], [-6.409, 0.0, 2.403], [-8.012, -3.399, 2.403], [-3.205, 0.0, 2.403], [-4.807, -3.399, 2.403], [-8.012, -2.266, 4.006], [-6.409, 3.399, 4.006], [-1.602, -2.266, 4.006], [-3.205, -5.665, 4.006], [-4.807, -2.266, 4.006], [-6.409, -5.665, 4.006], [-4.807, 2.266, 4.006], [-6.409, -1.133, 4.006], [-4.807, -6.798, 4.006], [-3.205, -1.133, 4.006], [-6.417, 0.0, 5.611], [-8.02, -3.396, 5.618], [-0.004, 0.009, 5.612], [-1.604, -3.406, 5.605], [-3.202, 0.008, 5.608], [-4.814, -3.407, 5.606], [-6.413, -4.531, 5.624], [-4.808, 1.136, 5.611], [-3.21, -4.533, 5.627], [-1.598, 1.144, 5.621], [-4.829, -2.239, 7.167], [-1.593, -2.246, 7.174], [-4.807, 2.307, 7.186], [-3.207, -1.163, 7.199], [-8.035, -2.246, 7.21], [-4.805, -6.773, 7.225], [-6.431, -1.147, 7.219], [-6.415, 3.4, 7.221], [-6.401, -5.66, 7.255], [-3.21, -5.646, 7.283], [-3.235, 0.019, 8.693], [-4.808, 1.101, 8.708], [-6.39, 0.011, 8.752], [-8.032, -3.422, 8.801], [-4.818, -3.318, 8.798], [-1.552, -3.357, 8.795], [-6.428, 4.515, 8.798], [-6.414, -4.496, 8.813], [-1.646, 1.105, 8.816], [-3.204, -4.416, 8.822], [-5.137, -1.496, 10.442], [-0.607, -1.706, 10.48], [-7.767, -5.269, 10.559], [-2.985, -2.951, 10.651], [-3.259, -5.553, 10.659], [-5.586, -6.702, 10.644], [-2.825, -0.373, 10.719], [-3.474, -8.219, 10.751], [-7.163, 0.015, 10.752], [-7.564, -2.442, 10.763], [-5.492, -4.194, 10.802], [-4.862, 1.318, 10.884], [-6.119, 3.897, 12.641], [-4.522, -2.841, 12.661], [-2.113, -1.725, 12.676], [-2.374, -4.357, 12.694], [-1.854, 0.919, 12.696], [-4.266, -0.21, 12.711], [-6.596, -1.339, 12.711], [-3.917, 2.505, 12.738], [-2.666, -6.966, 12.738], [-6.973, -3.965, 12.729], [-4.768, -5.51, 12.739], [-6.421, 1.339, 12.746], [-8.159, -1.205, 14.703], [-3.897, -4.234, 14.694], [-4.179, -6.885, 14.718], [-1.232, -0.479, 14.679], [-1.516, -3.099, 14.705], [-6.033, -2.731, 14.699], [-6.301, -5.343, 14.731], [-3.366, 1.045, 14.702], [-3.652, -1.6, 14.687], [-8.474, -3.878, 14.698], [-5.493, 2.576, 14.704], [-5.77, -0.074, 14.719], [-3.29, -5.638, 16.698], [-5.422, -4.122, 16.713], [-5.711, -6.768, 16.697], [-2.767, -0.36, 16.692], [-3.043, -2.994, 16.692], [-7.574, -2.615, 16.695], [-7.838, -5.25, 16.705], [-4.898, 1.166, 16.71], [-5.171, -1.48, 16.698], [-3.576, -8.283, 16.699], [-7.035, 2.667, 16.696], [-7.302, 0.047, 16.706], [-4.81, -5.54, 18.701], [-6.964, -4.007, 18.69], [-4.027, 2.425, 18.693], [-4.297, -0.239, 18.71], [-4.565, -2.874, 18.687], [-2.687, -7.04, 18.706], [-6.162, 3.916, 18.682], [-6.422, 1.28, 18.723], [-6.696, -1.346, 18.691], [-1.912, 0.891, 18.682], [-2.155, -1.775, 18.69], [-2.432, -4.385, 18.694]]}}], "run_times": ["structure search with the learned potential PET-MAD, 6 runs (154 to 204 atoms): 769 to 1,406 s each on 16 vCPUs (AMD EPYC).", "r²SCAN relaxation in our DFT code, 4 runs (168 to 204 atoms): 136 to 225 s each on 16 vCPUs (AMD EPYC, Intel Xeon).", "r²SCAN single point in our DFT code (168 atoms): 1,535 s on 16 vCPUs (AMD EPYC).", "r²SCAN single point in our DFT code, 3 runs (168 to 204 atoms): 252 to 389 s each on 16 vCPUs (AMD EPYC, Intel Xeon)."]}